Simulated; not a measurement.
{"formula": "NaLiMoBr6", "space_group": "P-31c", "property": "magnetocrystalline anisotropy and orbital moments", "method": {"name": "r²SCAN with spin–orbit coupling, by second variation with a local stand-in for r²SCAN's exchange–correlation kernel in the spins' response", "program": "dft", "known_error": "On insulators with first-row d³ or high-spin d⁵ ions in our tests, it missed the measured anisotropy by up to 0.35 meV per magnetic atom."}, "notes": ["The finest k-mesh has 864 points, with 261 empty bands and a smearing of 0.1 eV.", "The remaining notes are on the crystal's structure and ground state.", "r²SCAN+U+rVV10 can choose the wrong magnetic order, or give one to a crystal that really has none."], "caution": "Some of these results are doubtful; see the notes after them.", "values": {"anisotropy_constant_MJ_per_m3": null}, "structure": {"cell": {"a": 6.742, "c": 12.439}, "sites": [["Na", "2b", 0, 0, 0], ["Li", "2c", "1/3", "2/3", 0.25], ["Mo", "2d", "2/3", "1/3", 0.25], ["Br", "12i", 0.015, 0.3639, 0.6318]], "relaxed_in": "r²SCAN+U+rVV10 (U = 2.7 eV on Mo)", "starting_structure": "a calculated one from the Alexandria database"}, "ground_state": {"method": "r²SCAN+U+rVV10", "program": "dft", "energy_above_hull_meV_per_atom": 56, "magnetic_order": "ferromagnetic"}, "notes_on_the_results": {"notes": ["None of the figures below is given as a value, since r²SCAN loses the gap that the crystal has in its ground state.", "Spin–orbit coupling is added to the collinear state by second variation. In r²SCAN the spin moments within atomic spheres are Mo 1.58 μB. This calculation leaves out the U, so its moments and gap differ from the ground state's. The net spin moment gives μ₀M = 0.10 T.", "The spins come out lying in the plane at right angles to c. Along c they cost 3.62 meV per magnetic atom more, so K = −2.37 MJ/m³, to within about 0.26 from the k-points and their smearing.", "Orbital moments within atomic spheres, in second variation, with the spins along c and then along [1 −1 0], and positive where parallel to the atom's spin: Mo −0.034 and −0.139 μB.", "The remaining notes are on the crystal's structure and ground state.", "The gap in r²SCAN+U+rVV10 may be too narrow, but a U on Mo or W can also open a gap in a crystal that is really a metal."]}, "run_times": {"this_property": ["r²SCAN single point with force-theorem magnetic anisotropy, 3 runs (18 atoms, spin-polarised): from 52 s (48 k-points) to 15 min (108 k-points, 864-point k-mesh for the non-self-consistent bands) on 16 vCPUs (Intel Xeon), summing to 18 min.", "pymatgen, Ewald sums of magnetic dipoles: 1 s on 4 vCPUs (AMD EPYC).", "Together these used 4.8 vCPU-hours."]}}